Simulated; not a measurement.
{"formula": "TbAuGe", "space_group": "P6_3mc", "property": "band gap", "method": {"name": "HSE06, without phonons or spin–orbit coupling", "program": "our DFT code", "known_error": "In our tests HSE06 closed several narrow gaps, of up to 0.3 eV, and an optical one of 0.75 eV. A zero can also be false where the real crystal has a lower symmetry."}, "notes": ["The remaining notes are on the crystal's structure and ground state.", "Tb is calculated as trivalent, with its 4f electrons held in the core, so their moment and levels are left out. Its PAW file is pslibrary's, regenerated with an added f projector that was set by agreement with VASP.", "The ground state's values with spin–orbit coupling are our DFT code's without it, plus the changes that VASP finds in r²SCAN, since our DFT code can't add it with our PAW files that hold 4f electrons in the core."], "caution": "Some of these results are doubtful; see the notes after them.", "structure": {"cell": {"a": 4.429, "c": 7.402}, "sites": [["Tb", "2a", 0, 0, 0], ["Au", "2b", "1/3", "2/3", 0.215], ["Ge", "2b", "1/3", "2/3", 0.791]], "relaxed_in": "r²SCAN", "starting_structure": "a calculated one from the Materials Project"}, "values": {"band_gap_eV": 0.0}, "ground_state": {"method": "r²SCAN", "program": "our DFT code", "energy_above_hull_meV_per_atom": 0, "band_gap_eV": 0.0, "band_gap_with_spin_orbit_eV": 0.0, "magnetic_order_without_4f_moments": "none"}, "notes_on_the_results": {"notes": ["The valence and conduction bands overlap, by at least 0.58 eV.", "With spin–orbit coupling a gap may open where bands touch or cross."]}, "run_times": {"this_property": ["Our DFT code, HSE06 single point with band energies (6 atoms, 144 k-points, bands at 5 k-points): 79 s on 16 vCPUs (AMD EPYC)."]}}